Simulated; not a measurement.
{"formula": "Ba5Hf4S13", "space_group": "I4/mmm", "property": "orbital make-up of the electronic states", "method": {"name": "r²SCAN+rVV10, with Löwdin's projections of the states", "program": "our DFT code", "known_error": "In our tests on 61 crystals, our DFT code and VASP agreed within 0.05 eV on a centre and 1 point on a share nine times in ten, but another choice of orbitals often changes a share by 10 to 60% of itself, and typically moves a centre by 0.1 eV, or by 0.3 for an early metal's d and 0.7 for a metal's p."}, "notes": ["Our DFT code projects the states on free atoms' orbitals, made orthogonal by Löwdin's method, and our own script averages over energy, so counts and shares are approximate.", "A shell's centre is the mean energy of the middle 80% of its filled states, over all its element's atoms, and its marks are the means around their 10% and 90% points. Its count includes its share of the bonds, so a formally empty shell has one too.", "Energies are from the valence-band top, and states are counted down to −17 eV. A shell may have gaps between its marks, so its centre is a mean and needn't be a level. Weight in a distant band can pull a mark far out, and the centre too.", "The shares of the highest filled and the lowest empty state are means over any states that are degenerate with them. Those within 0.3 eV can differ, since a flatter band nearby can outweigh that state.", "The rest of the states lies in shells that aren't named, such as most elements' outer s, or in no orbital, as between the atoms. Most metals' empty p shells aren't projected on, so their neighbours' counts and shares take in part of that weight.", "The empty d shell of Ba is projected on for the shares, and not for the counts.", "The d shell of Ba is wide enough to take in part of the neighbours' states, so its weight in the filled states can be too high.", "These states are calculated without spin–orbit coupling, which would split Ba 5p and Hf 5d."], "caution": "The crystal's structure or ground state is in some doubt; see the notes after the results.", "structure": {"cell": {"a": 4.965, "c": 45.407}, "sites": [["Ba", "2a", 0, 0, 0], ["Ba", "4e", 0, 0, 0.1072], ["Ba", "4e", 0, 0, 0.211], ["Hf", "4e", 0, 0, 0.3339], ["Hf", "4e", 0, 0, 0.4449], ["S", "2b", 0, 0, 0.5], ["S", "4e", 0, 0, 0.2792], ["S", "4e", 0, 0, 0.3903], ["S", "8g", 0, 0.5, 0.0546], ["S", "8g", 0, 0.5, 0.1632]], "relaxed_in": "r²SCAN+rVV10", "starting_structure": "a calculated one from the Materials Project"}, "values": {"filled_shells": {"Ba 5p": {"electrons_per_atom": 6.0, "centre_eV": -12.64, "lower_mark_eV": -13.2, "upper_mark_eV": -11.8}, "Hf 5d": {"electrons_per_atom": 2.8, "centre_eV": null, "lower_mark_eV": null, "upper_mark_eV": -1.8}, "S 3p": {"electrons_per_atom": 5.0, "centre_eV": -2.3, "lower_mark_eV": -4.1, "upper_mark_eV": -0.7}}, "shares_within_0.3_eV_of_the_valence_band_top_percent": {"S 3p": 95, "Ba 5d": 4, "the rest": 1}, "shares_within_0.3_eV_of_the_conduction_band_bottom_percent": {"Hf 5d": 82, "Ba 5d": 9, "S 3p": 5, "the rest": 5}, "shares_of_the_highest_filled_state_percent": {"S 3p": 97, "Ba 5d": 2, "the rest": 1}, "shares_of_the_lowest_empty_state_percent": {"Hf 5d": 86, "Ba 5d": 9, "the rest": 4}}, "ground_state": {"method": "r²SCAN+rVV10", "program": "our DFT code", "energy_above_hull_meV_per_atom": 14, "magnetic_order": "none"}, "notes_on_the_results": {"notes": ["Part of Hf 5d lies far down, among the s bands, which pull its lower mark down to −12.0 eV, and can pull its centre too, which comes out at −4.20 eV, so neither is given as a value.", "The highest energy at which Ba 5p holds most of the states is −12.47 eV, with no empty range between that and the next filled states.", "The remaining notes are on the crystal's structure and ground state.", "At its size, the gap in r²SCAN+rVV10 is typically 20 to 40% too narrow, by our tests, and can be under half the real one."]}, "run_times": {"this_property": ["Our DFT code, r²SCAN+rVV10 single point with density of states, 2 runs (22 atoms, 6×6×6 k-mesh, 11×11×11 k-mesh for the density of states): 75 to 87 s each on 16 vCPUs (AMD EPYC).", "Of these, the runs added for the analysis of the shells (methods run: r²SCAN+rVV10) used 20 vCPU-minutes.", "Of these, the runs added for the analysis of the band edges (methods run: r²SCAN+rVV10) used 23 vCPU-minutes.", "A calculation may also rest on runs that weren't added for it."]}}